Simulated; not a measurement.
{"series": "Wet etching by peracetic acid, as an oxidant, with 3 further water molecules: SiH–GeH₃, with SiH₃ or GeH₃ on the centre", "what_changes": "the number of GeH₃ groups on the centre", "about": "These values are gathered from the members' own records, and the series may have further members that aren't given here. A pair of members is compared in the methods that have both. The methods disagree on it if two put it in opposite orders, each by more than any stated margin, and it's otherwise too close to tell if one is within that margin. Signs are counted likewise. A percentage is null where the mean size is within the margin. Agreement between methods doesn't show that they're right.", "quantities": [{"quantity": "the free-energy barrier at 25 °C, in kJ/mol, as the largest rise from the separate reactants, their complex or an intermediate", "methods_and_checks": ["Each cluster is a free molecule, whose name gives the bond that breaks after a dash, or as atoms 1 and 2 of its SMILES, and one step's rate isn't a film's etch rate. The functionals' values are def2-TZVPD single points by PySCF 2.15.1, in SMD water unless another continuum is named, on B3LYP-D4's structures, which a learned potential proposed, and with B3LYP-D4's vibrations. Any CCSD(T) is Psi4 1.11's DLPNO, with MP2's correction to the basis limit and ωB97M-V's solvation. The separate reactants are the cluster alone, and the etchant with its waters, each at 1 mol/L but for water, which is pure. Every method's barrier is along the path whose top is the lowest found by ωB97M-V, though it may start from a minimum beside that path, and every method's highest free energy is on that same path, which needn't be the lowest by the other methods. These calculations missed their check against measurements. ωB97M-V's barriers are 13 kJ/mol (17%) off on average for molecules in water, and order 49 of 53 clearly different pairs rightly, but its differences are about as far off as the measured ones are large. Against films' etch rates it's 27 kJ/mol (30%) off for Si, Ge and their compounds, and 44 (54%) too low for metals' oxides. It orders only 24 of 35 clear pairs of films rightly, and wrongly makes nitride faster than silica in dilute HF, and Ge slower than Si in H₂O₂.", "In our oxidations by peroxides, ωB97M-V is on average 14 kJ/mol (about 12% of the barrier) above CCSD(T) at 100 highest saddles whose O–O is over 1.7 Å, by up to 49, but on average level with it at 292 shorter ones. So a barrier with a long O–O is probably too high, and its choice between two mechanisms with unlike O–O lengths is unreliable.", "The products' complex is the lowest oxidised form that was found, which may lie further steps beyond the last saddle."], "members": [{"member": "SiH(SiH₃)₂–GeH₃", "note": "Oxidation in one step.", "ωB97M-V": 126.2, "PBE0-D3(BJ)": 114.1, "r²SCAN-D4": 84.1, "LC-ωPBE-D3(BJ)": 145.7, "ωB97M-V in C-PCM": 137.3}, {"member": "SiH(GeH₃)(SiH₃)–GeH₃", "note": "Oxidation in one step.", "ωB97M-V": 121.9, "PBE0-D3(BJ)": 108.4, "r²SCAN-D4": 79.3, "LC-ωPBE-D3(BJ)": 143.9, "ωB97M-V in C-PCM": 134.9}, {"member": "SiH(GeH₃)₂–GeH₃", "note": "Oxidation in several steps.", "ωB97M-V": 121.2, "PBE0-D3(BJ)": 106.7, "r²SCAN-D4": 83.9, "LC-ωPBE-D3(BJ)": 141.7, "ωB97M-V in C-PCM": 131.5}], "agreement": {"margin": 4.0, "all methods": {"on_each_member's_sign": {"agree": 3, "disagree": 0}, "on_each_pair's_order": {"agree": 0, "disagree": 0, "too_close_to_tell": 3}}, "PBE0-D3(BJ) against ωB97M-V": {"on_each_member's_sign": {"agree": 3, "disagree": 0}, "on_each_pair's_order": {"agree": 2, "disagree": 0, "too_close_to_tell": 1}, "mean_difference": -13.4, "mean_absolute_difference_as_percent_of_the_mean_size": 10.9, "mean_absolute_difference_in_changes_between_members_as_percent_of_their_mean_size": null}, "r²SCAN-D4 against ωB97M-V": {"on_each_member's_sign": {"agree": 3, "disagree": 0}, "on_each_pair's_order": {"agree": 1, "disagree": 0, "too_close_to_tell": 2}, "mean_difference": -40.7, "mean_absolute_difference_as_percent_of_the_mean_size": 33.0, "mean_absolute_difference_in_changes_between_members_as_percent_of_their_mean_size": null}, "LC-ωPBE-D3(BJ) against ωB97M-V": {"on_each_member's_sign": {"agree": 3, "disagree": 0}, "on_each_pair's_order": {"agree": 0, "disagree": 0, "too_close_to_tell": 3}, "mean_difference": 20.7, "mean_absolute_difference_as_percent_of_the_mean_size": 16.8, "mean_absolute_difference_in_changes_between_members_as_percent_of_their_mean_size": null}, "ωB97M-V in C-PCM against ωB97M-V": {"on_each_member's_sign": {"agree": 3, "disagree": 0}, "on_each_pair's_order": {"agree": 1, "disagree": 0, "too_close_to_tell": 2}, "mean_difference": 11.5, "mean_absolute_difference_as_percent_of_the_mean_size": 9.3, "mean_absolute_difference_in_changes_between_members_as_percent_of_their_mean_size": null}}}, {"quantity": "the path's highest free energy above the separate reactants at 25 °C, in kJ/mol", "methods_and_checks": ["Each cluster is a free molecule, whose name gives the bond that breaks after a dash, or as atoms 1 and 2 of its SMILES, and one step's rate isn't a film's etch rate. The functionals' values are def2-TZVPD single points by PySCF 2.15.1, in SMD water unless another continuum is named, on B3LYP-D4's structures, which a learned potential proposed, and with B3LYP-D4's vibrations. Any CCSD(T) is Psi4 1.11's DLPNO, with MP2's correction to the basis limit and ωB97M-V's solvation. The separate reactants are the cluster alone, and the etchant with its waters, each at 1 mol/L but for water, which is pure. Every method's barrier is along the path whose top is the lowest found by ωB97M-V, though it may start from a minimum beside that path, and every method's highest free energy is on that same path, which needn't be the lowest by the other methods. These calculations missed their check against measurements. ωB97M-V's barriers are 13 kJ/mol (17%) off on average for molecules in water, and order 49 of 53 clearly different pairs rightly, but its differences are about as far off as the measured ones are large. Against films' etch rates it's 27 kJ/mol (30%) off for Si, Ge and their compounds, and 44 (54%) too low for metals' oxides. It orders only 24 of 35 clear pairs of films rightly, and wrongly makes nitride faster than silica in dilute HF, and Ge slower than Si in H₂O₂.", "In our oxidations by peroxides, ωB97M-V is on average 14 kJ/mol (about 12% of the barrier) above CCSD(T) at 100 highest saddles whose O–O is over 1.7 Å, by up to 49, but on average level with it at 292 shorter ones. So a barrier with a long O–O is probably too high, and its choice between two mechanisms with unlike O–O lengths is unreliable.", "The products' complex is the lowest oxidised form that was found, which may lie further steps beyond the last saddle."], "members": [{"member": "SiH(SiH₃)₂–GeH₃", "ωB97M-V": 126.2, "PBE0-D3(BJ)": 114.1, "r²SCAN-D4": 84.1, "LC-ωPBE-D3(BJ)": 145.7, "ωB97M-V in C-PCM": 137.3}, {"member": "SiH(GeH₃)(SiH₃)–GeH₃", "ωB97M-V": 121.9, "PBE0-D3(BJ)": 108.4, "r²SCAN-D4": 79.3, "LC-ωPBE-D3(BJ)": 143.9, "ωB97M-V in C-PCM": 134.9}, {"member": "SiH(GeH₃)₂–GeH₃", "ωB97M-V": 121.2, "PBE0-D3(BJ)": 106.7, "r²SCAN-D4": 83.9, "LC-ωPBE-D3(BJ)": 141.7, "ωB97M-V in C-PCM": 131.5}], "agreement": {"margin": 4.0, "all methods": {"on_each_member's_sign": {"agree": 3, "disagree": 0}, "on_each_pair's_order": {"agree": 0, "disagree": 0, "too_close_to_tell": 3}}, "PBE0-D3(BJ) against ωB97M-V": {"on_each_member's_sign": {"agree": 3, "disagree": 0}, "on_each_pair's_order": {"agree": 2, "disagree": 0, "too_close_to_tell": 1}, "mean_difference": -13.4, "mean_absolute_difference_as_percent_of_the_mean_size": 10.9, "mean_absolute_difference_in_changes_between_members_as_percent_of_their_mean_size": null}, "r²SCAN-D4 against ωB97M-V": {"on_each_member's_sign": {"agree": 3, "disagree": 0}, "on_each_pair's_order": {"agree": 1, "disagree": 0, "too_close_to_tell": 2}, "mean_difference": -40.7, "mean_absolute_difference_as_percent_of_the_mean_size": 33.0, "mean_absolute_difference_in_changes_between_members_as_percent_of_their_mean_size": null}, "LC-ωPBE-D3(BJ) against ωB97M-V": {"on_each_member's_sign": {"agree": 3, "disagree": 0}, "on_each_pair's_order": {"agree": 0, "disagree": 0, "too_close_to_tell": 3}, "mean_difference": 20.7, "mean_absolute_difference_as_percent_of_the_mean_size": 16.8, "mean_absolute_difference_in_changes_between_members_as_percent_of_their_mean_size": null}, "ωB97M-V in C-PCM against ωB97M-V": {"on_each_member's_sign": {"agree": 3, "disagree": 0}, "on_each_pair's_order": {"agree": 1, "disagree": 0, "too_close_to_tell": 2}, "mean_difference": 11.5, "mean_absolute_difference_as_percent_of_the_mean_size": 9.3, "mean_absolute_difference_in_changes_between_members_as_percent_of_their_mean_size": null}}}, {"quantity": "the free energy of the whole reaction with the neutral reagent, between separate molecules with no explicit water at 25 °C, in kJ/mol", "methods_and_checks": ["Each cluster is a free molecule, whose name gives the bond that breaks after a dash, or as atoms 1 and 2 of its SMILES, and one step's rate isn't a film's etch rate. The functionals' values are def2-TZVPD single points by PySCF 2.15.1, in SMD water unless another continuum is named, on B3LYP-D4's structures, which a learned potential proposed, and with B3LYP-D4's vibrations. Any CCSD(T) is Psi4 1.11's DLPNO, with MP2's correction to the basis limit and ωB97M-V's solvation. The separate reactants are the cluster alone, and the etchant with its waters, each at 1 mol/L but for water, which is pure.", "Against eight measured equilibria, ωB97M-V's net reactions are 28 kJ/mol (109%) too favourable for the four in which HF replaces a borate's OH, and 6 (47%) off on average for the rest."], "members": [{"member": "SiH(SiH₃)₂–GeH₃", "ωB97M-V": -406.9, "PBE0-D3(BJ)": -383.7, "r²SCAN-D4": -386.9, "LC-ωPBE-D3(BJ)": -402.0, "CCSD(T)": -409.6, "ωB97M-V in C-PCM": -401.6}, {"member": "SiH(GeH₃)(SiH₃)–GeH₃", "ωB97M-V": -409.5, "PBE0-D3(BJ)": -386.0, "r²SCAN-D4": -389.6, "LC-ωPBE-D3(BJ)": -404.3, "CCSD(T)": -412.8, "ωB97M-V in C-PCM": -404.6}, {"member": "SiH(GeH₃)₂–GeH₃", "ωB97M-V": -411.5, "PBE0-D3(BJ)": -387.6, "r²SCAN-D4": -391.7, "LC-ωPBE-D3(BJ)": -406.1, "CCSD(T)": -415.1, "ωB97M-V in C-PCM": -406.9}], "agreement": {"margin": 4.0, "all methods": {"on_each_member's_sign": {"agree": 3, "disagree": 0}, "on_each_pair's_order": {"agree": 0, "disagree": 0, "too_close_to_tell": 3}}, "PBE0-D3(BJ) against ωB97M-V": {"on_each_member's_sign": {"agree": 3, "disagree": 0}, "on_each_pair's_order": {"agree": 0, "disagree": 0, "too_close_to_tell": 3}, "mean_difference": 23.5, "mean_absolute_difference_as_percent_of_the_mean_size": 5.7, "mean_absolute_difference_in_changes_between_members_as_percent_of_their_mean_size": null}, "r²SCAN-D4 against ωB97M-V": {"on_each_member's_sign": {"agree": 3, "disagree": 0}, "on_each_pair's_order": {"agree": 1, "disagree": 0, "too_close_to_tell": 2}, "mean_difference": 19.9, "mean_absolute_difference_as_percent_of_the_mean_size": 4.9, "mean_absolute_difference_in_changes_between_members_as_percent_of_their_mean_size": null}, "LC-ωPBE-D3(BJ) against ωB97M-V": {"on_each_member's_sign": {"agree": 3, "disagree": 0}, "on_each_pair's_order": {"agree": 1, "disagree": 0, "too_close_to_tell": 2}, "mean_difference": 5.17, "mean_absolute_difference_as_percent_of_the_mean_size": 1.3, "mean_absolute_difference_in_changes_between_members_as_percent_of_their_mean_size": null}, "CCSD(T) against ωB97M-V": {"on_each_member's_sign": {"agree": 3, "disagree": 0}, "on_each_pair's_order": {"agree": 1, "disagree": 0, "too_close_to_tell": 2}, "mean_difference": -3.2, "mean_absolute_difference_as_percent_of_the_mean_size": 0.8, "mean_absolute_difference_in_changes_between_members_as_percent_of_their_mean_size": null}, "ωB97M-V in C-PCM against ωB97M-V": {"on_each_member's_sign": {"agree": 3, "disagree": 0}, "on_each_pair's_order": {"agree": 1, "disagree": 0, "too_close_to_tell": 2}, "mean_difference": 4.93, "mean_absolute_difference_as_percent_of_the_mean_size": 1.2, "mean_absolute_difference_in_changes_between_members_as_percent_of_their_mean_size": null}}}]}